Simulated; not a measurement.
{"formula": "NiIrZnIn", "space_group": "F-43m", "property": "relaxed structure and formation energy", "method": {"name": "r²SCAN", "program": "our DFT code", "known_error": "On magnetic metals in our tests, it missed measured formation enthalpies by 0.08 eV per atom and volumes by 2% on average. Its competing phases and elements may have used any of our builds. Put on one zero, their energies agreed within 0.13 meV per atom in nine of ten, but about one magnetic run in fifty ended in another state."}, "notes": ["A learned potential took the relaxation's first steps, and DFT finished it. No distortion of lower symmetry was looked for, except any that an order of spins or orbitals brings, so the crystal may be unstable against one.", "The values with spin–orbit coupling rest on a further run, with no atom moved and the spins started along c. All the others leave it out. In our tests on six compounds, our DFT code and VASP differed by 0.01 eV per atom on average in the coupling's effect on the formation energy.", "The hull is built from a list of measured and predicted phases of these elements, in the same method. Most of those were relaxed by a learned potential and then loosely by DFT, which in a few left the potential's cell as it was.", "In our tests the cohesive energies of 22 transition metals missed by 0.4 eV per atom on average, and a compound carries its elements' errors in proportion.", "The states at the Fermi level are averaged over about 0.1 eV.", "Our list of phases has no other structure of this formula, so none was compared."], "caution": "Some of these results are doubtful; see the notes after them.", "structure": {"cell": {"a": 6.145}, "sites": [["Ni", "4a", 0, 0, 0], ["Ir", "4b", 0.5, 0.5, 0.5], ["Zn", "4c", 0.25, 0.25, 0.25], ["In", "4d", 0.75, 0.75, 0.75]], "relaxed_in": "r²SCAN", "before_relaxation": {"source": "a calculated one from the Alexandria database", "space_group": "F-43m", "cell": {"a": 6.221}, "sites": [["Ni", "4a", 0, 0, 0], ["Ir", "4b", 0.5, 0.5, 0.5], ["Zn", "4c", 0.25, 0.25, 0.25], ["In", "4d", 0.75, 0.75, 0.75]]}}, "values": {"formation_energy_eV_per_atom": -0.162, "energy_above_hull_meV_per_atom": 79, "cohesive_energy_eV_per_atom": 4.07, "band_gap_eV": 0.0, "states_at_fermi_level_per_eV_per_atom": 0.41, "unenhanced_sommerfeld_coefficient_mJ_per_K2_per_mol_of_atoms": 0.97, "density_g_per_cm3": 12.34, "volume_Å3_per_atom": 14.51, "magnetic_order": "ferromagnetic", "kind_of_order_is_decided_in_this_method": false, "net_moment_μB_per_formula_unit": 0.29, "formation_energy_with_spin_orbit_eV_per_atom": -0.151, "band_gap_with_spin_orbit_eV": 0.0, "states_at_fermi_level_with_spin_orbit_per_eV_per_atom": 0.43, "dimensions_of_bonding": 3, "is_polar": false, "nearest_neighbours_Å": {"Ir–In": 2.66, "Ni–Zn": 2.66}, "neighbours": {"Ni": "4 Zn at 2.66 Å, 4 In at 2.66 Å and 6 Ir at 3.07 Å", "Ir": "4 In at 2.66 Å, 4 Zn at 2.66 Å and 6 Ni at 3.07 Å", "Zn": "4 Ni at 2.66 Å, 4 Ir at 2.66 Å and 6 In at 3.07 Å", "In": "4 Ir at 2.66 Å, 4 Ni at 2.66 Å and 6 Zn at 3.07 Å"}, "lowest_mixture_of_other_formulas": [{"formula": "NiIrZn2", "space_group": "P4/mmm", "share_of_atoms": 0.375, "formation_energy_eV_per_atom": -0.256, "structure_is_from": "Alexandria"}, {"formula": "Ir2ZnIn2", "space_group": "Immm", "share_of_atoms": 0.312, "formation_energy_eV_per_atom": -0.282, "structure_is_from": "Alexandria"}, {"formula": "NiIn", "space_group": "P6/mmm", "share_of_atoms": 0.25, "formation_energy_eV_per_atom": -0.222, "structure_is_from": "the Materials Project"}, {"formula": "NiIr", "space_group": "I4_1/amd", "share_of_atoms": 0.062, "formation_energy_eV_per_atom": -0.021, "structure_is_from": "Alexandria"}], "energy_above_that_mixture_meV_per_atom": 79}, "notes_on_the_results": {"notes": ["The formation energy is relative to ferromagnetic fcc Ni, fcc Ir, hcp Zn and tetragonal In.", "The magnetic order is undecided, since the lowest states are too close to rank with confidence. DFT often gives a metal weak moments that the real one lacks, so this one's may not be real."]}, "run_times": {"relaxation_and_ground_state": ["The learned potential PET-OMat, first guess at the structure, which DFT may not use (4 atoms): 9 s on 4 vCPUs (AMD EPYC).", "Our DFT code, r²SCAN single point, 5 runs: from 5 s (4 atoms, 6×6×6 k-mesh, spin-polarised) to 19 s (16 atoms, 128 k-points, spin-polarised, light settings) on 4 vCPUs, summing to 44 s.", "Our DFT code, r²SCAN single point, 2 runs (8 atoms, 2,048 k-points, spin-polarised): 41 to 47 s each on 16 vCPUs (Intel Xeon).", "Our DFT code, r²SCAN relaxation, 2 runs (4 atoms, 9×9×9 k-mesh, spin-polarised, 5 steps): 9 to 11 s each on 4 vCPUs (AMD EPYC).", "Our DFT code, r²SCAN relaxation, 3 runs (4 atoms, spin-polarised): from 21 s (15×15×15 k-mesh, 4 steps) to 23 s (16×16×16 k-mesh, 5 steps) on 16 vCPUs (Intel Xeon), summing to 65 s.", "Our DFT code, r²SCAN single point (8 atoms, 256 k-points, spin-polarised, light settings): 20 s on 4 vCPUs (Intel Xeon).", "Our DFT code, r²SCAN single point with band energies (4 atoms, 16×16×16 k-mesh, bands at 132 k-points, spin-polarised): 19 s on 4 vCPUs (AMD EPYC).", "Our DFT code, r²SCAN single point with density of states (4 atoms, 13×13×13 k-mesh, spin-polarised): 30 s on 4 vCPUs (Intel Xeon).", "Our DFT code, r²SCAN+SOC single point with density of states (4 atoms, 13×13×13 k-mesh): 82 s on 16 vCPUs (Intel Xeon).", "Together these used 72 vCPU-minutes."]}}